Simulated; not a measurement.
{"formula": "LiBr", "space_group": "Fm-3m", "property": "the optical frequencies, with the atoms that move in each", "method": {"name": "lattice dynamics at Γ, starting from the crystal as relaxed in vdW-DF3-opt2", "program": "VASP 6.6.1", "run_in": "vdW-DF3-opt2", "as_run": ["VASP calculated the vibrations at Γ from displacements in vdW-DF3-opt2, for the relaxed crystal."], "in_general": "The harmonic frequencies at the zone centre of the primitive cell are calculated in the ground state's own method and magnetic order, for a metal or an insulator. They leave out the longitudinal shift, anharmonicity and the rest of the zone, so they can't show that a crystal is stable. Against 15 or more crystals' measurements, r²SCAN's and HSE06's highest frequency was typically 2 or 3% off, more if soft. Our DFT code gives the force constants, or VASP the forces on displaced atoms, from which our own scripts take them. The scripts impose the crystal's symmetry and the acoustic sum rule, and find the modes."}, "notes": ["VASP calculated the vibrations at Γ from displacements in vdW-DF3-opt2, for the relaxed crystal."], "structure": {"cell": {"a": 5.431}, "sites": [["Li", "4a", 0, 0, 0], ["Br", "4b", 0.5, 0.5, 0.5]], "relaxed_in": "vdW-DF3-opt2", "starting_structure": "a measured one from the Crystallography Open Database"}, "values": {"lowest_optical_vibration_at_Γ_in_cm⁻¹": 175, "highest_vibration_at_Γ_without_the_longitudinal_shift_in_cm⁻¹": 175}, "notes_on_the_results": {"notes": ["Optical vibrations at Γ in cm⁻¹: 175 (×3). Its kinetic energy is 92% Li. In a polar crystal these are the transverse frequencies.", "Each element's frequency in cm⁻¹, if one of its atoms moved in every primitive cell, all in step, with the other atoms held, as a root mean square over sites and directions: Li 168 and Br 50. That leaves out the forces between an atom and its own copies, the nearest 3.8 Å away, so an atom that moved alone could be far faster. The root mean square of all the frequencies at Γ, with the three acoustic ones as zero, is 124 cm⁻¹."]}, "run_times": {"this_calculation": ["VASP, vdW-DF3-opt2 forces in one displaced cell for Γ phonons, 2 runs (2 atoms, 6×6×6 k-mesh): 13 to 73 s each on 16 vCPUs (AMD EPYC)."]}}